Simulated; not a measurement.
{"material": "amorphous SiO₂/largely crystalline HfO₂ with an oxide layer of 50% Lu and 50% Nb, at 3.6×10¹⁴ cations/cm²", "family": "thinner and thicker dipole layers between amorphous silica and largely crystalline hafnia", "design": {"dopant": "Lu", "codopant": "Nb", "share": 50, "cations": 4}, "added_cations_1e14_per_cm2": {"Lu": 1.81, "Nb": 1.81}, "method": "Learned potentials made this structure. NEP89 quenched the two films, and PET-MAD relaxed them, and then, with every mass set to 25 u, melted the middle of the stack at 5000 K, held it at 3200 K for 4.5 ps, cooled it to 1400 K in 9 ps and then to 100 K, and relaxed it. r²SCAN at 500 eV (PAW, Γ point, dipole correction) then relaxed it for up to 12 steps, towards 0.12 eV/Å. Atoms tagged 0 stayed where the potentials put them, and those tagged 2 moved as one body. The undoped stacks' and crystalline oxides' values were calculated beforehand in the DFT code, with the same PAW files. A threshold shift is the vacuum step of a blank, which is the same stack with a layer of HfO₂, less this stack's. The blank's layer has as many cations as this one. What HSE06 adds to the blank is taken from a blank with eight. No cell was tested for whether bonds still join the silica to the hafnia.", "check_against_measurements": "At this dose the method failed its check. With La, Al and Y, mean shifts from the blank were 0.165 V off, where predicting no shift gives 0.166, though the three came out in the measured order. From the stack with no layer, which wasn't the check's zero, they were 0.05 V off. The measured values were interpolated or scaled from other doses, and the other elements and quantities are unchecked at this one. No measured shift was compared for Lu. No measured shift was compared for Nb.", "limits": "There is no silicon channel, gate metal or fixed charge, and the layer was put at the interface by hand. The potentials have no explicit long-range electrostatics. PET-MAD's energies favour large dipoles more than r²SCAN's do, so it probably exaggerates differences between layers. The slab's free faces can set its gap. The melt's height is fixed by an assumed volume for each oxide, which the added thickness mostly repeats.", "note": "This is one small glass. Its step scatters from glass to glass by 0.6 to 1.2 V, depending on the layer, so only the mean of many is a prediction. A state's shares are as the DFT code divides it among the atoms, and another division would give other shares.", "zero_of_the_shifts": "The blank only adds HfO₂ to HfO₂, which should shift nothing, yet its vacuum step lies 0.21 ± 0.05 V from that of the stack with no layer, for an unknown cause. So the zero of these shifts is unsure by about that much, and those from the blank were mostly more negative than the measured ones. This layer's mean shift is negative from the blank and positive from the stack with no layer, so the calculation doesn't show which way it moves a threshold.", "threshold_shift_of_all_cells_V": {"mean": -0.045, "standard_error": 0.076, "cells": 127, "mean_from_the_stack_with_no_layer": 0.175}, "r2SCAN": {"vacuum_step_hafnia_less_silica_eV": -0.984, "slab_gap_eV": 3.546, "highest_filled_state_shares": {"O": 0.9, "Si": 0.02, "Hf": 0.01, "Nb": 0.0, "Lu": 0.07}, "lowest_empty_state_shares": {"O": 0.34, "Si": 0.02, "Hf": 0.0, "Nb": 0.62, "Lu": 0.01}, "threshold_shift_V": -0.407, "largest_force_left_eV_per_angstrom": 0.029, "dopants": {"Lu": {"effective_coordination_number": 5.37, "oxygen_bond_angstrom": 2.233, "share_of_its_oxygens_on_Si": 0.5, "share_of_its_oxygens_on_Hf": 0.5}, "Nb": {"effective_coordination_number": 3.73, "oxygen_bond_angstrom": 1.847, "share_of_its_oxygens_on_Si": 0.62, "share_of_its_oxygens_on_Hf": 0.12}}, "Si_O_Si_bridges": 41, "oxygens_on_one_Si": 14, "O_O_bonds": 0}, "structure_from_the_learned_potentials": {"cell_angstrom": [10.5, 10.5, 29.0], "elements": "O O O O O O O O O O Si O O Si O Si O Si Si Si O O Si O Si Si O O O O O O O O O Si Si Si Si O O O O Si Si Si Si O O O O O O Si O Si Si Si O Si Si O O O Si O O O O O O O O O Hf O O Hf O O O O Hf Hf O Hf Hf O O O O O O O Hf Hf Hf O O O Hf O O O O Hf O O O O O Hf Hf O O O O Hf O O O Hf Hf O O Hf Hf O O O Hf O Hf O O Hf Hf O Hf O Hf O O O O Nb Lu Nb O O O O O O O Lu", "tags": "111111010110011001101100110001111110100000001100101011010100010101000000212212122222111121121111122112211112221212222211212122112222211111212211111111111111", "positions_angstrom": [[1.723, 4.984, 11.045], [8.3, 9.603, 10.58], [9.911, 8.247, 13.061], [0.855, 2.545, 12.073], [9.845, 3.86, 10.661], [0.248, 10.085, 11.355], [4.453, 9.65, 7.242], [1.952, 7.134, 15.47], [8.537, 1.467, 6.793], [9.262, 6.313, 11.541], [2.513, 6.24, 11.739], [7.376, 3.233, 5.48], [0.946, 4.693, 7.482], [1.608, 5.834, 14.51], [5.804, 0.036, 11.001], [6.876, 3.673, 9.403], [5.668, 2.308, 7.005], [7.563, 10.343, 14.249], [0.932, 3.577, 10.794], [7.638, 4.477, 6.521], [7.452, 4.74, 10.454], [6.974, 2.119, 9.898], [7.037, 1.801, 6.265], [3.736, 7.984, 9.301], [1.599, 2.989, 16.018], [9.784, 10.035, 10.012], [4.227, 7.091, 6.894], [0.634, 2.072, 7.073], [2.06, 8.692, 7.375], [8.054, 6.38, 13.911], [2.676, 5.878, 13.3], [4.021, 6.331, 11.119], [6.783, 0.942, 15.131], [4.788, 5.739, 15.21], [1.405, 0.596, 18.365], [10.15, 5.696, 7.506], [9.39, 6.696, 13.117], [1.544, 3.213, 7.811], [5.978, 0.838, 9.652], [6.539, 0.26, 5.888], [0.088, 8.867, 9.207], [5.784, 6.479, 8.87], [7.687, 3.846, 8.019], [4.573, 2.698, 8.131], [6.863, 9.359, 11.357], [4.936, 7.189, 10.085], [0.469, 8.68, 7.625], [9.09, 5.178, 6.38], [6.088, 7.996, 10.927], [5.279, 3.87, 9.046], [4.243, 8.768, 14.423], [10.352, 9.984, 6.85], [0.133, 5.859, 13.802], [5.562, 4.994, 16.404], [9.738, 0.863, 8.98], [0.746, 8.861, 12.344], [5.798, 6.813, 7.263], [9.008, 5.212, 10.421], [4.536, 1.378, 9.087], [9.944, 0.983, 7.38], [3.575, 8.362, 7.712], [7.003, 9.559, 12.942], [6.461, 5.6, 6.434], [1.442, 5.29, 17.918], [6.073, 9.755, 7.105], [2.74, 10.188, 16.386], [9.519, 5.755, 8.999], [6.605, 8.215, 6.953], [3.15, 3.108, 7.47], [6.627, 10.364, 8.52], [1.504, 2.949, 9.399], [10.481, 7.232, 7.108], [4.785, 1.363, 21.703], [3.265, 0.02, 19.79], [1.283, 8.084, 23.092], [1.28, 9.338, 21.509], [5.163, 2.376, 18.3], [6.531, 5.499, 21.992], [4.516, 5.082, 17.711], [1.285, 6.612, 21.704], [6.531, 4.125, 23.462], [8.279, 9.34, 21.509], [10.032, 5.501, 21.992], [4.784, 2.832, 23.094], [10.028, 5.322, 19.865], [1.238, 3.829, 19.346], [9.95, 1.136, 18.069], [8.969, 4.808, 17.624], [8.282, 6.615, 21.702], [6.394, 3.594, 16.221], [3.079, 5.302, 19.863], [1.286, 4.086, 21.512], [4.371, 7.896, 17.327], [6.441, 0.062, 19.926], [9.103, 8.839, 16.535], [1.512, 9.406, 19.422], [3.372, 1.194, 17.91], [3.034, 1.685, 23.52], [3.032, 4.126, 23.47], [1.579, 9.555, 13.563], [8.428, 3.91, 19.323], [10.028, 1.686, 23.519], [3.034, 6.936, 23.52], [6.8, 6.1, 16.602], [10.272, 10.347, 16.469], [3.019, 6.664, 18.207], [9.674, 6.905, 16.141], [6.532, 9.376, 23.468], [8.283, 1.368, 21.694], [4.782, 6.614, 21.701], [1.611, 4.457, 15.338], [10.03, 0.25, 21.993], [4.673, 3.951, 19.401], [6.531, 6.934, 23.519], [10.032, 6.936, 23.518], [4.788, 9.339, 21.507], [4.78, 4.087, 21.511], [3.032, 0.25, 21.992], [1.226, 7.871, 18.138], [8.113, 2.295, 18.091], [1.281, 1.363, 21.709], [4.897, 9.164, 19.203], [4.784, 8.084, 23.092], [9.969, 10.291, 19.754], [3.033, 9.377, 23.461], [8.282, 2.834, 23.088], [6.547, 1.506, 17.075], [3.053, 2.488, 16.42], [8.282, 4.092, 21.506], [6.537, 1.683, 23.517], [8.282, 8.084, 23.093], [10.031, 4.128, 23.464], [6.535, 0.247, 21.992], [9.085, 7.998, 18.41], [10.105, 2.662, 19.634], [10.214, 6.361, 17.999], [7.948, 9.291, 19.489], [3.192, 8.031, 19.656], [1.282, 2.836, 23.096], [2.888, 2.75, 19.297], [3.033, 5.498, 21.997], [10.027, 9.377, 23.464], [6.472, 8.009, 19.345], [6.568, 4.658, 19.751], [5.092, 0.036, 17.599], [2.601, 8.966, 15.092], [5.659, 7.639, 15.585], [10.196, 2.037, 13.564], [0.584, 2.837, 17.29], [9.205, 3.377, 14.14], [7.593, 9.016, 15.258], [0.991, 1.956, 14.866], [1.649, 7.656, 11.661], [8.03, 10.337, 17.694], [8.986, 0.548, 13.741], [8.364, 5.06, 15.55]]}, "structure_after_r2SCAN": {"cell_angstrom": [10.5, 10.5, 29.0], "elements": "O O O O O O O O O O Si O O Si O Si O Si Si Si O O Si O Si Si O O O O O O O O O Si Si Si Si O O O O Si Si Si Si O O O O O O Si O Si Si Si O Si Si O O O Si O O O O O O O O O Hf O O Hf O O O O Hf Hf O Hf Hf O O O O O O O Hf Hf Hf O O O Hf O O O O Hf O O O O O Hf Hf O O O O Hf O O O Hf Hf O O Hf Hf O O O Hf O Hf O O Hf Hf O Hf O Hf O O O O Nb Lu Nb O O O O O O O Lu", "tags": "111111010110011001101100110001111110100000001100101011010100010101000000212212122222111121121111122112211112221212222211212122112222211111212211111111111111", "positions_angstrom": [[1.796, 4.992, 10.952], [8.369, 9.628, 10.583], [10.212, 8.162, 13.099], [1.076, 2.516, 12.017], [9.908, 3.863, 10.724], [0.375, 10.046, 11.338], [4.453, 9.65, 7.242], [2.27, 7.071, 15.274], [8.537, 1.467, 6.793], [9.349, 6.311, 11.542], [2.645, 6.179, 11.668], [7.376, 3.233, 5.48], [0.946, 4.693, 7.482], [1.865, 5.72, 14.426], [5.883, 0.06, 11.033], [6.876, 3.673, 9.403], [5.668, 2.308, 7.005], [7.992, 10.189, 14.204], [0.999, 3.587, 10.793], [7.638, 4.477, 6.521], [7.498, 4.72, 10.454], [6.976, 2.119, 9.879], [7.037, 1.801, 6.265], [3.736, 7.984, 9.301], [2.163, 2.846, 15.905], [9.848, 10.047, 10.029], [4.227, 7.091, 6.894], [0.634, 2.072, 7.073], [2.06, 8.692, 7.375], [8.334, 6.329, 13.983], [2.89, 5.719, 13.186], [4.146, 6.278, 11.064], [7.263, 0.789, 15.109], [5.362, 5.429, 15.125], [2.129, 0.354, 18.232], [10.15, 5.696, 7.506], [9.63, 6.632, 13.111], [1.544, 3.213, 7.811], [5.978, 0.838, 9.652], [6.539, 0.26, 5.888], [0.088, 8.867, 9.207], [5.784, 6.479, 8.87], [7.687, 3.846, 8.019], [4.573, 2.698, 8.131], [6.946, 9.377, 11.365], [4.98, 7.225, 10.071], [0.469, 8.68, 7.625], [9.09, 5.178, 6.38], [6.135, 8.041, 10.901], [5.279, 3.87, 9.046], [4.638, 8.42, 14.218], [10.352, 9.984, 6.85], [0.362, 5.701, 13.722], [6.186, 4.775, 16.34], [9.738, 0.863, 8.98], [0.976, 8.833, 12.301], [5.798, 6.813, 7.263], [9.055, 5.197, 10.436], [4.536, 1.378, 9.087], [9.944, 0.983, 7.38], [3.575, 8.362, 7.712], [7.216, 9.501, 12.945], [6.461, 5.6, 6.434], [2.173, 5.084, 17.836], [6.073, 9.755, 7.105], [3.42, 10.032, 16.17], [9.519, 5.755, 8.999], [6.605, 8.215, 6.953], [3.15, 3.108, 7.47], [6.627, 10.364, 8.52], [1.504, 2.949, 9.399], [10.481, 7.232, 7.108], [5.552, 1.123, 21.624], [4.004, -0.187, 19.678], [2.05, 7.844, 23.014], [2.047, 9.098, 21.43], [5.84, 2.167, 18.198], [7.298, 5.259, 21.913], [5.186, 4.849, 17.665], [2.052, 6.372, 21.626], [7.298, 3.884, 23.383], [9.046, 9.1, 21.431], [10.799, 5.261, 21.913], [5.551, 2.592, 23.015], [10.78, 5.111, 19.773], [1.967, 3.626, 19.271], [10.672, 0.91, 17.99], [9.651, 4.631, 17.564], [9.049, 6.375, 21.623], [7.095, 3.42, 16.193], [3.817, 5.066, 19.808], [2.052, 3.846, 21.434], [5.065, 7.653, 17.219], [7.196, -0.146, 19.834], [9.694, 8.645, 16.421], [2.259, 9.194, 19.344], [4.043, 1.009, 17.75], [3.801, 1.444, 23.441], [3.799, 3.885, 23.392], [1.938, 9.529, 13.417], [9.171, 3.685, 19.244], [10.794, 1.446, 23.441], [3.801, 6.696, 23.441], [7.363, 5.936, 16.532], [10.95, 10.078, 16.354], [3.759, 6.46, 18.164], [10.266, 6.701, 16.078], [7.299, 9.136, 23.389], [9.05, 1.128, 21.615], [5.549, 6.374, 21.622], [1.962, 4.339, 15.259], [10.797, 0.01, 21.914], [5.395, 3.722, 19.332], [7.298, 6.693, 23.44], [10.799, 6.696, 23.439], [5.555, 9.099, 21.428], [5.546, 3.847, 21.432], [3.799, 0.01, 21.913], [1.97, 7.651, 18.09], [8.848, 2.078, 18.022], [2.048, 1.122, 21.63], [5.629, 8.955, 19.101], [5.551, 7.844, 23.013], [10.727, 10.072, 19.677], [3.8, 9.137, 23.382], [9.049, 2.594, 23.01], [7.241, 1.29, 17.059], [3.639, 2.382, 16.303], [9.049, 3.852, 21.428], [7.304, 1.443, 23.438], [9.048, 7.844, 23.014], [10.798, 3.887, 23.385], [7.302, 0.007, 21.913], [9.834, 7.816, 18.318], [10.853, 2.431, 19.565], [10.936, 6.17, 17.905], [8.69, 9.059, 19.421], [3.947, 7.82, 19.605], [2.049, 2.595, 23.018], [3.594, 2.531, 19.182], [3.8, 5.257, 21.918], [10.794, 9.137, 23.386], [7.208, 7.8, 19.275], [7.307, 4.402, 19.672], [5.766, -0.172, 17.514], [3.043, 8.849, 14.89], [6.239, 7.35, 15.303], [10.652, 1.829, 13.563], [1.204, 2.622, 17.201], [9.675, 3.127, 14.231], [8.136, 8.864, 15.174], [1.566, 1.807, 14.747], [1.815, 7.604, 11.593], [8.724, 10.124, 17.619], [9.414, 0.351, 13.682], [8.95, 4.89, 15.539]]}, "run_times": ["melt and quench of 2 cells with the learned potential PET-MAD, 64 runs (156 atoms): 2,317 to 8,830 s each on 4 vCPUs (AMD EPYC, Intel Xeon).", "r²SCAN relaxation, 128 runs (156 atoms): 82 to 700 s each on 16 vCPUs (AMD EPYC, Intel Xeon).", "HSE06 single point, 4 runs (156 atoms): 394 to 645 s each on 16 vCPUs (AMD EPYC, Intel Xeon)."]}